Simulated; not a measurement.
{"fragment": "Si2Cl6", "formula": "Si2Cl6", "covered_by": "Co(Cp)*, 3 in the cell, or 2.0 a nm²", "abbreviations": {"Cp": "cyclopentadienyl, C5H5"}, "face": "CoSi₂(111)", "about": "Part of a network of reactions for the thermal atomic layer deposition of CoSi2 on itself. The slab was cut from the crystal at rev-vdW-DF2's lattice (a = 5.349 Å), and is 10.7 Å thick, with its lowest 50% of atoms held and Si outermost. In rev-vdW-DF2 it had the lowest surface energy of 18 endings of 9 low-index faces that aren't polar, each in its smallest cell, at chemical potentials midway between those of the film's equilibria with its two neighbouring solids. In rev-vdW-DF2's tests of this slab with Cl, CO and an adatom, a finer k-mesh than the energies' moved an energy of adsorption by up to 0.02 eV (1.6%), a wider cell (where the site was the same) by 0.01 eV (1.2%), and more held layers by 0.09 eV (7.5%), where the percentages are of those energies' mean size.", "method": "Plane-wave PAW DFT in our DFT code. rev-vdW-DF2 made the structures and vibrations, from starts that learned potentials proposed, and r²SCAN+rVV10, optB88-vdW and RPBE are single points on those structures. optB88-vdW is close kin to rev-vdW-DF2, so their agreement shows little. RPBE has no dispersion, so it binds large fragments too weakly, to the slab and to each other. A star marks what is adsorbed. Energies are electronic, with no zero-point energy unless they say so. PET-MAD ran with D3 dispersion. The slab is Co48Si96, with its lowest 72 atoms held, in a cell of 1.49 nm² by 30 Å, with a dipole correction. Its k-mesh is 2×2 shifted for structures and 3×3 shifted for energies, which are extrapolated from a Gaussian smearing of 0.2 eV. Each energy had a search for lower electronic states. rev-vdW-DF2's also tested for a magnet, and the other methods have spin only where it found one. In a bond or a structure the slab's atoms are marked (s) and the layer's (l), and z is from the slab's highest atom under the layer alone. Atoms count as bonded within 1.22 times the sum of their covalent radii plus 0.1 Å, and hollows of different stacking aren't told apart. Wavenumbers are with the slab held still, so by the reduced mass the stretch of a bond to one of its atoms is too low, by up to about half where that atom is much the lighter. The layer is held still too, so the stretch of a heavy atom's bond to one of its light atoms can be several times too low. The layer's copies are spectators, and whatever the equation names is added to them. Every structure has that same count, which stay whole on the slab but are arranged anew, and its energy is taken against the layer alone, as its own search arranged it, which needn't be the lowest way. What is added can squeeze the spectators into the rest of a small cell, which can cost more than on a wide face at this coverage. Only a metal atom that is added, bare or in a complex, may bond to spectators, and not if one of its ligands is their like. Any other bond to one counts as another species, and so as another step. Whether such a layer would form, or last at a process's temperature, isn't tested here.", "the_layer_alone_in_rev-vdW-DF2": {"copies_by_their_bonds": {"Co to 3 Co and 4 Si": 3}}, "known_errors": ["Against 9 binding energies of H, O and small molecules on Ru, Rh and Ir, derived from measurements, the mean absolute error was 0.33 eV (29% of the mean size) in rev-vdW-DF2, 0.49 (43%) in r²SCAN+rVV10, 0.33 (29%) in optB88-vdW and 0.29 (25%) in RPBE. In rev-vdW-DF2, all of them were too strong. RPBE's error is mostly that of NH₃ and two alkanes, which it binds too weakly or not at all. In rev-vdW-DF2, 7 differences between them of over 0.2 eV (0.61 on average) were 25% off, and 100% had the right sign. So rev-vdW-DF2 missed our pass mark (0.2 eV and 25%, with differences under 50% off and 85% right in sign). Trends between faces are barely tested. No measured case had a halogen, a precursor or a large ligand, or was on Mo or a compound.", "That check is of clean faces. Among spectators only two values were checked, water's binding among O on Ru and CO's barrier to burning among O on Rh (with 0.44 of a layer, against the measured 0.5), and the mean absolute error was 0.18 eV (20% of the mean size) in rev-vdW-DF2, 0.33 (37%) in r²SCAN+rVV10, 0.18 (21%) in optB88-vdW and 0.27 (30%) in RPBE. These are too few for a pass.", "A lower arrangement may exist. A fragment that is no step's reactant has seldom had such a start.", "Of 161 random states and tops on covered faces, a search twice as long from another seed found one lower by over 0.1 eV for 29 (18%), by 1.12 eV at most, and only a higher one for 25. It found one for 1 of the 2 that had none.", "In 14 random cases with no spin in the narrower cells, VASP's r²SCAN+rVV10 gave the saddles' heights over their two ends within 0.008 eV of this program's on average (1.0% of their mean size), and 0.04 eV at worst."], "search": "The learned potential PET-MAD relaxed 56 starts, and then 32 changes to the lowest. The starts brought the free molecule down onto the layer or into a hole in it, or took its poses from the clean face, so a lower form may lie behind a barrier. Another learned potential relaxed the lowest again. DFT relaxed 4 of the proposed structures.", "reaction": "Si2Cl6(g) → Si2Cl6*", "its_energy_eV": {"covered": {"rev-vdW-DF2": -0.61, "r²SCAN+rVV10": -0.57, "optB88-vdW": -0.89, "RPBE": 0.44, "range": "1.33 eV, 212% of their mean size (0.32 eV without RPBE)", "signs": "differ, but only by RPBE's"}, "clean": {"rev-vdW-DF2": -0.49, "r²SCAN+rVV10": -0.51, "optB88-vdW": -0.65, "RPBE": 0.37}}, "rise_from_the_clean_face_eV": {"rev-vdW-DF2": -0.12, "r²SCAN+rVV10": -0.06, "optB88-vdW": -0.24, "RPBE": 0.06, "range": "0.30 eV, 250% of their mean size (0.18 eV without RPBE)", "signs": "differ, but only by RPBE's"}, "in_rev-vdW-DF2": {"bonded": "it lies clear of the slab", "bonded_on_the_clean_face": "no bond to the slab", "bonds_to_the_slab_Å": "none, and the nearest contact is 3.55 Å", "own_bonds_Å": {"Cl1–Si2": 2.05, "Si2–Cl3": 2.06, "Si2–Cl4": 2.05, "Si2–Si5": 2.34, "Si5–Cl6": 2.05, "Si5–Cl7": 2.05, "Si5–Cl8": 2.05}, "bader_charge_e": -0.09, "bader_charges_e": {"Cl1": -0.72, "Si2": 2.14, "Cl3": -0.72, "Cl4": -0.74, "Si5": 2.14, "Cl6": -0.72, "Cl7": -0.73, "Cl8": -0.73}, "work_function_eV": {"the_layer_alone": 3.47, "with_it": 3.7}, "wavenumbers_cm-1": "13 15 17 23 25 33 34 60 64 116 118 123 160 165 193 197 222 325 427 556 561 567 576 591", "to_the_nearest_spectators_Å": ["Cl8–H(l) 2.99", "Cl4–H(l) 3.03", "Cl4–H(l) 3.04"], "structure_Å": "Cl1 0.00 0.00 6.45; Si2 0.52 -1.39 5.03; Cl3 -0.31 -3.21 5.52; Cl4 -0.15 -0.83 3.18; Si5 2.84 -1.60 4.88; Cl6 3.65 -2.29 6.63; Cl7 3.25 -2.88 3.33; Cl8 3.65 0.24 4.44; H(l) 5.42 1.99 2.79; H(l) -3.02 0.10 2.84; H(l) -0.42 2.17 2.79"}, "notes": ["Some of the clean face's values are from a cell of another width."], "run_times": ["a search for a fragment's layers with the learned potential PET-MAD (232 atoms): 5,628 s on 16 vCPUs (AMD EPYC).", "anneals by molecular dynamics, and relaxations with a learned potential, and not DFT (177 atoms): 134 s on one shared H100.", "relaxations with a learned potential, and not DFT, 2 runs (177 to 185 atoms): 2 s each on one shared H100.", "rev-vdW-DF2 relaxation of a slab in our DFT code, 8 runs (177 to 185 atoms): 290 to 1,565 s each on 16 vCPUs (AMD EPYC, Intel Xeon).", "rev-vdW-DF2 single point on a slab in our DFT code, with a search for lower electronic states, 3 runs (177 to 185 atoms): 96 to 917 s each on 16 vCPUs (AMD EPYC, Intel Xeon).", "a search for a fragment's poses with the learned potential PET-MAD (152 atoms): 1,192 s on 16 vCPUs (Intel Xeon).", "a search for a fragment's poses among spectators with the learned potential PET-MAD (185 atoms): 1,057 s on 16 vCPUs (Intel Xeon).", "r²SCAN+rVV10 single point on a slab in our DFT code, with a search for lower electronic states, 2 runs (177 to 185 atoms): 376 to 581 s each on 16 vCPUs (AMD EPYC, Intel Xeon).", "optB88-vdW single point on a slab in our DFT code, with a search for lower electronic states, 2 runs (177 to 185 atoms): 115 to 454 s each on 16 vCPUs (AMD EPYC, Intel Xeon).", "RPBE single point on a slab in our DFT code, with a search for lower electronic states, 2 runs (177 to 185 atoms): 90 to 108 s each on 16 vCPUs (AMD EPYC).", "rev-vdW-DF2 force constants of an adsorbate by finite differences in our DFT code, 2 runs (185 atoms): 1,166 to 3,700 s each on 16 vCPUs (Intel Xeon)."]}